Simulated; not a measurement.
{"formula": "Y2MnPt7P3", "space_group": "I-4m2", "property": "electric field gradients and quadrupole couplings", "method": {"name": "r²SCAN", "program": "dft", "known_error": "In our tests on 74 crystals, none a known magnet or with a U, 83 quadrupole couplings lay typically 10% from the measured ones, but small ones can be far off, and in four salts with nearly degenerate d orbitals Fe's Mössbauer splittings were mostly 1.6 to 3 times too large."}, "notes": ["The gradients are for atoms at rest. Vzz is the tensor's principal value of largest size. A coupling is the size of eQVzz/h, for the isotope's tabulated quadrupole moment Q (Stone, IAEA, INDC(NDS)-0833, 2021). A site's number counts its element's sites in the structure's order.", "Spin–orbit coupling is left out, which can move the gradients at and beside Pt. In our tests it moved some heavy elements' by next to nothing, and Bi's in Bi₂Se₃ by over half.", "The remaining notes are on the crystal's structure and ground state.", "r²SCAN can give a metal moments that are too large, or that the real one lacks, and can choose the wrong order."], "caution": "Some of these results are doubtful; see the notes after them.", "values": {"sites": {"Y": {"Vzz_1e21_V_per_m2": -1.27, "asymmetry": 0.66}, "Mn": {"Vzz_1e21_V_per_m2": -0.16, "asymmetry": 0.91, "Vzz_axis": "at right angles to c", "isotope": "55Mn", "quadrupole_coupling_size_MHz": 1.28, "highest_NQR_line_MHz": 0.343}, "Pt1": {"Vzz_1e21_V_per_m2": null}, "Pt2": {"Vzz_1e21_V_per_m2": null}, "Pt3": {"Vzz_1e21_V_per_m2": null}, "Pt4": {"Vzz_1e21_V_per_m2": null}, "P1": {"Vzz_1e21_V_per_m2": 1.68, "asymmetry": 0.0}, "P2": {"Vzz_1e21_V_per_m2": null}}}, "structure": {"cell": {"a": 4.05, "c": 26.644}, "sites": [["Y", "4e", 0, 0, 0.1653], ["Mn", "2a", 0, 0, 0], ["Pt", "2b", 0, 0, 0.5], ["Pt", "4e", 0, 0, 0.2919], ["Pt", "4f", 0, 0.5, 0.0739], ["Pt", "4f", 0, 0.5, 0.575], ["P", "2c", 0, 0.5, 0.25], ["P", "4e", 0, 0, 0.3786]], "relaxed_in": "r²SCAN", "starting_structure": "a guess, made by putting other elements into another crystal's structure, and relaxing or resizing it with learned potentials"}, "ground_state": {"method": "r²SCAN", "program": "dft", "energy_above_hull_meV_per_atom": 0, "magnetic_order": "antiferromagnetic"}, "notes_on_the_results": {"notes": ["In 10²¹ V/m², Vzz comes out as −1.75 (asymmetry 0.06) at Pt1, +46.4 (asymmetry 0.52) at Pt2, −1.55 (asymmetry 0.03) at Pt3 and −1.43 (asymmetry 0.78) at Pt4. That isn't given as a value, since it's what is left of large parts that cancel, on which our codes have disagreed.", "In 10²¹ V/m², Vzz comes out as +0.29 (asymmetry 0.66) at P2. That isn't given as a value, since it changes much with the k-points.", "At Mn, a coarser mesh of k-points changes the gradient by 10%.", "By Löwdin's projections, Mn's d orbitals hold 5.42 electrons, and dxy + dx²−y² − (dxz + dyz)/2 − dz² is 0.00, with z along the axis of Vzz. These counts move charge from anions to cations, so they compare only between sites with like neighbours, and to about 0.03 electron. A positive imbalance makes Vzz more positive, but uneven p orbitals, which aren't counted, often outweigh it.", "At Y and P1, a coarser mesh of k-points may change the gradient by up to a quarter, or by 0.04 × 10²¹ V/m² where it is small.", "The gradients are those of the magnetic state, whose order, uneven filling of the orbitals or slight distortion can give a site a gradient or an asymmetry that the structure's symmetry forbids. Where it makes a site's atoms differ, the largest is given. Vzz runs from −1.55 to −1.30 at Pt3, from −1.43 to −1.23 at Pt4 and from +0.26 to +0.29 at P2. An NQR line leaves out the hyperfine field of that order, which would split it.", "Where the asymmetry is near 1, Vzz's sign and axis say little."]}, "run_times": {"this_property": ["r²SCAN single point with electric field gradients, 2 runs (26 atoms, spin-polarised): 73 s (144 k-points) and 2.2 min (225 k-points) on 16 vCPUs (AMD EPYC).", "r²SCAN single point (26 atoms, 196 k-points, spin-polarised): 1.8 min on 16 vCPUs (AMD EPYC).", "Together these used 84 vCPU-minutes."]}}